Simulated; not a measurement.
{"formula": "Sr3Fe2RuO9", "space_group": "P-3m1", "property": "magnetic ground state among collinear orders", "method": {"name": "r²SCAN", "program": "dft", "known_error": "On oxides and halides that come out as metals without a U in our tests, it told rightly whether a magnet has a net moment or is an antiferromagnet in 25 of 44, and gave moments to 32 of 38 that have no magnetic order. Its competing phases and elements may have used any of our builds. Put on one zero, their energies agreed within 0.13 meV per atom in nine of ten, but about one magnetic run in fifty ended in another state."}, "notes": ["The moments are spins alone, and a site's is that within a sphere whose radius is about 0.4 of its atom's shortest bond. That holds only a third to three quarters of a 4d or 5d ion's spin.", "A label such as O1 counts that element's sites, in the structure's order.", "Plain r²SCAN's moments in the antiferromagnetic metals that we tested were about right where the measured ones are large, but 1 to 2 μB too high where those are about 2 μB or less. Plain r²SCAN also gives moments, small or large, to many metals that have no magnetic order.", "Without a U, r²SCAN can turn an insulating oxide or halide with moments into a metal."], "caution": "Some of these results are doubtful; see the notes after them.", "structure": {"cell": {"a": 5.504, "c": 6.751}, "sites": [["Sr", "1a", 0, 0, 0], ["Sr", "2d", "1/3", "2/3", 0.3311], ["Fe", "2d", "1/3", "2/3", 0.8414], ["Ru", "1b", 0, 0, 0.5], ["O", "3e", 0.5, 0, 0], ["O", "6i", 0.1662, 0.8338, 0.6653]], "relaxed_in": "r²SCAN", "starting_structure": "a calculated one from the Alexandria database"}, "values": {"magnetic_order": "antiferromagnetic", "kind_of_order_is_decided_in_this_method": true, "net_moment_μB_per_formula_unit": 0.0, "site_moments_μB": {"Fe": [3.45, -3.45], "Ru": [1.43, -1.43], "O1": [0.12, -0.12, 0.0], "O2": [0.2, -0.2, 0.03, -0.03]}, "list_of_orders": [{"order": "spins opposed in 1/3 of the Fe–Fe pairs at 3.83 Å and 1/3 of the Fe–Ru pairs at 3.91 Å", "energy_meV_per_magnetic_atom": -11.2}, {"order": "the ground state's order (spins opposed in 1/3 of the Fe–Fe pairs at 3.83 Å and 2/3 of the Fe–Ru pairs at 3.91 Å)", "energy_meV_per_magnetic_atom": -9.4}, {"order": "spins opposed in none of the Fe–Fe pairs at 3.83 Å and half of the Fe–Ru pairs at 3.91 Å", "energy_meV_per_magnetic_atom": -7.7}, {"order": "Fe opposed to Ru (spins opposed in none of the Fe–Fe pairs at 3.83 Å and all of the Fe–Ru pairs at 3.91 Å)", "energy_meV_per_magnetic_atom": -5.6}, {"order": "parallel spins", "energy_meV_per_magnetic_atom": 0}, {"order": "spins opposed in all of the Fe–Fe pairs at 3.83 Å and all of the Fe–Ru pairs at 3.91 Å", "energy_meV_per_magnetic_atom": 96}]}, "ground_state": {"method": "r²SCAN", "program": "dft", "energy_above_hull_meV_per_atom": 12}, "notes_on_the_results": {"notes": ["By their coarse meshes of k-points, the list's energies can be several meV off.", "In r²SCAN+U the crystal comes out ferrimagnetic instead.", "Spins are opposed in 1/3 of the Fe–Fe pairs at 3.83 Å and in 2/3 of the Fe–Ru pairs at 3.93 Å. The spins form (101) layers 1.4 Å apart, three up and three down. The pairs that O bridges at over 140° are Fe–O–Fe at 3.83 Å (180°), 1/3 opposed; and Fe–O–Ru at 3.93 Å (178°), 2/3 opposed.", "This is the lowest state found from 11 collinear starts. The list's distances and energies, per Fe or Ru atom, are from rougher runs with fewer k-points, on the structure relaxed from parallel spins. With the two compared states relaxed and with the full k-points, this state lies 41 meV per Fe or Ru atom below parallel spins. The order that is lowest in the list has no final run to set against this one, so the pattern of the opposed spins is in doubt. The list leaves out further states, from −5.5 up.", "In its magnetic order, a distortion strains the crystal by up to 2.5% and shifts atoms by up to 0.08 Å, which is averaged out in the structure that is given. Before that averaging, Fe has 6 O at 1.90 to 2.11 Å.", "The ground state leaves out spin–orbit coupling, which is strong on Ru, and can change or remove the moments, and with them the order and any gap."]}}